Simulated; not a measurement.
{"material": "amorphous Y₀.₉B₀.₁O₁.₅ on 4H-SiC", "family": "amorphous insulators on GaN and silicon carbide", "design": {"channel": "4H-SiC", "host": "Y", "guest": "B", "share": 0.1, "nitrogen": 0}, "what": "band alignment of amorphous Y₀.₉B₀.₁O₁.₅ on 4H-SiC(0001)", "method": "The line-up is the mean of 10 stacks in r²SCAN, and the insulator's edges are the median of 6 vibrating cells in dielectric-dependent PBE0. All were quenched with the learned potential PET-MAD. The channel's edges are HSE06's, with spin–orbit coupling. The code is our DFT code, but for the channel's lattice and spin–orbit shift and the permittivity, which are VASP's. The interfaces are abrupt, with no interlayer. A stack has a gap if r²SCAN gives it over 0.3 eV at its one k-point. The others are averaged in, and the barriers are unsound if they are the majority. The optical permittivity is from r²SCAN in VASP.", "check_against_measurements": {"summary": "Barriers for holes were compared with 18 photoemission values from three groups, mostly of simple oxides on GaN. A change of insulator within one group's values was 0.63 eV off, against 1.03 eV for predicting no change, but among the metal oxides alone it was hardly better than predicting no change. Barriers for electrons failed the same check (1.6 eV off, no better than no change), and oxynitrides, the interface's own dipole and the other properties are unchecked.", "properties": {"barrier for holes": {"bar": "missed, with an error in a change of 0.63 eV, where 0.5 was allowed and predicting no change gives 1.03", "least_change_taken_as_resolved": "0.65 eV"}}, "failed": {"barrier for electrons": "an error in a change of 1.63 eV, against a bar of 0.50 and 1.60 for predicting no change"}}, "known_limit": "Against 12 measured cases on GaN and SiC, ten of this method's conduction edges were within about 0.8 eV, as often high as low. MgO's was about 3 eV too low, and that of an oxide of Al and Ti 1.5 eV too high. So a change in the barrier for electrons between insulators was no better than predicting none.", "caveats": ["By our own rule, a cell is partly crystallised if its cations' strongest Bragg peak is over half a perfect crystal's. Glassy ones have 0.15 to 0.4 of it, and some lie between.", "The hybrid's gaps of these glasses can miss those of real films by about 2 eV either way. Silica's is 9.9 eV against a measured 8.9 (Afanas'ev and Stesmans, 2000), and MgO's barriers on GaN are 2.3 eV for holes and 0.1 for electrons, against a measured 1.2 and 2.8 (Supardan and colleagues, 2019)."], "percent_of_stacks_with_a_gap": 100.0, "channel_gap_ev": 3.137, "values": {"electron_barrier_ev": 0.328, "hole_barrier_ev": 2.483, "insulator_gap_ev": 5.947, "density_g_cm3": 4.816, "optical_permittivity": 3.675}, "standard_errors_of_sampling": {"electron_barrier_ev": 0.145, "hole_barrier_ev": 0.126, "insulator_gap_ev": 0.066, "density_g_cm3": 0.052, "optical_permittivity": 0.04}, "partly_crystallised_but_counted_with_the_rest": {"stacks": "1 of 10", "cells_of_the_glass": "0 of 6"}, "definitions": "The barrier for holes is the channel's valence edge less the insulator's, and that for electrons is the insulator's conduction edge less the channel's. By our own rule, the glass's valence edge passes over one filled level for every 20 anions, which in oxides usually puts it 0.2 to 0.7 eV under the highest, and with nitrogen can put it further. Its conduction edge passes over up to as many empty levels that are spread over fewer than ten atoms.", "run_times": ["r²SCAN and HSE06 on the channel's crystal in our DFT code (8 atoms): 8 s on 16 vCPUs (Intel Xeon).", "melt, quench and vibrations of the glass with PET-MAD, 6 runs (100 atoms): 1,810 to 1,949 s each on 4 vCPUs (AMD EPYC).", "r²SCAN relaxation of the glass in our DFT code, 6 runs (100 atoms): 137 to 576 s each on 16 vCPUs (Intel Xeon).", "levels of the glass in our DFT code, once with HSE06 and twice with dielectric-dependent PBE0, 6 runs (100 atoms): 255 to 721 s each on 16 vCPUs (Intel Xeon).", "melt and quench of the insulator on the channel with PET-MAD, 10 runs (275 atoms): 1,012 to 1,411 s each on 16 vCPUs (AMD EPYC, Intel Xeon).", "r²SCAN relaxation of the stack in our DFT code, 10 runs (371 atoms): 254 to 728 s each on 16 vCPUs (Intel Xeon)."]}